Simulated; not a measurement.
{"formula": "RbTlHfS3", "space_group": "P2_1/m", "property": "band gap", "method": {"name": "HSE06, without phonons or spin–orbit coupling, but for the values that name the coupling", "program": "dft", "known_error": "In our tests on 150 semiconductors to which it gave 1 to 4 eV, HSE06 missed the measured gap by 0.3 eV on average, and was up to about 1 eV too narrow in ionic ones."}, "notes": ["HSE06's band edges were sought on its k-mesh, at points where the ground state's bands lie at or near their edges, and where its own levels pointed to a narrower gap. So a place that symmetry doesn't fix is usually taken from those bands, and is only rough.", "The change that spin–orbit coupling makes to the gap is from HSE06 made self-consistent with it.", "Coordinates of k are in the reciprocal axes of the conventional cell."], "structure": {"cell": {"a": 7.972, "b": 3.778, "c": 10.394, "beta": 97.26}, "sites": [["Rb", "2e", 0.2444, 0.25, 0.4684], ["Tl", "2e", 0.962, 0.25, 0.8535], ["Hf", "2e", 0.5875, 0.25, 0.1639], ["S", "2e", 0.32, 0.25, 0.9831], ["S", "2e", 0.5453, 0.25, 0.718], ["S", "2e", 0.8627, 0.25, 0.2988]], "relaxed_in": "r²SCAN+rVV10", "starting_structure": "a calculated one from the Open Quantum Materials Database"}, "values": {"band_gap_eV": 2.02, "gap_type": "indirect", "valence_top_at": "zone-boundary point k = (0.5, 0, 0)", "conduction_bottom_at": "near k = (0.23, 0, −0.01)", "least_direct_gap_eV": 2.06, "least_direct_gap_at": "zone-boundary point k = (0.5, 0, 0)", "band_gap_with_spin_orbit_eV": 2.0, "least_direct_gap_with_spin_orbit_eV": 2.05}, "ground_state": {"method": "r²SCAN+rVV10", "program": "dft", "energy_above_hull_meV_per_atom": 4, "band_gap_eV": 1.55, "band_gap_with_spin_orbit_eV": 1.54, "magnetic_order": "none"}, "notes_on_the_results": {"notes": ["At their nearest, the two edges' k-points lie 0.22 Å⁻¹ apart."]}, "run_times": {"this_property": ["HSE06 single point with band energies, 2 runs (12 atoms): 14 s (18 k-points, bands at 2 k-points) and 34 s (30 k-points, bands at 8 k-points) on 16 vCPUs (Intel Xeon).", "HSE06+SOC single point with band energies (12 atoms, 18 k-points, bands at 2 k-points): 1.7 min on 16 vCPUs (Intel Xeon).", "Together these used 40 vCPU-minutes."]}}